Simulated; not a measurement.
{"formula": "HfPd5Zn", "space_group": "P4/mmm", "property": "electric field gradients and quadrupole couplings", "method": {"name": "r²SCAN", "program": "our DFT code", "known_error": "In our tests on 74 crystals, 83 quadrupole couplings of various elements lay typically 10% from the measured ones, and within 25% four times in five, though small ones can be far off."}, "notes": ["The gradients are for atoms at rest. Vzz is the tensor's principal value of largest size. A coupling is the size of eQVzz/h, for the isotope's tabulated quadrupole moment Q (Stone, IAEA, INDC(NDS)-0833, 2021). A site's number counts its element's sites in the structure's order.", "Spin–orbit coupling is left out, which can move the gradients at and beside Hf. In our tests it moved some heavy elements' by next to nothing, and Bi's in Bi₂Se₃ by over half."], "caution": "Some of these results are doubtful; see the notes after them.", "values": {"sites": {"Hf": {"Vzz_1e21_V_per_m2": -3.43, "asymmetry": 0.0, "isotope": "177Hf", "quadrupole_coupling_size_MHz": 279, "highest_NQR_line_MHz": 59.9}, "Pd1": {"Vzz_1e21_V_per_m2": -10.7, "asymmetry": 0.0, "isotope": "105Pd", "quadrupole_coupling_size_MHz": 171, "highest_NQR_line_MHz": 51.2}, "Pd2": {"Vzz_1e21_V_per_m2": -7.3, "asymmetry": 0.02, "isotope": "105Pd", "quadrupole_coupling_size_MHz": 116, "highest_NQR_line_MHz": 34.9}, "Zn": {"Vzz_1e21_V_per_m2": -1.56, "asymmetry": 0.0, "Vzz_axis": "along c", "isotope": "67Zn", "quadrupole_coupling_size_MHz": 4.62, "highest_NQR_line_MHz": 1.38}}}, "structure": {"cell": {"a": 4.035, "c": 6.897}, "sites": [["Hf", "1a", 0, 0, 0], ["Pd", "1c", 0.5, 0.5, 0], ["Pd", "4i", 0, 0.5, 0.2783], ["Zn", "1d", 0.5, 0.5, 0.5]], "relaxed_in": "r²SCAN", "starting_structure": "a calculated one from the Alexandria database"}, "ground_state": {"method": "r²SCAN", "program": "our DFT code", "energy_above_hull_meV_per_atom": 88, "magnetic_order": "none"}, "notes_on_the_results": {"notes": ["The gradient at Pd1 and Pd2 is what is left of large parts that cancel. In our repeats of gradients over 0.3 × 10²¹ V/m² that passed our other checks, our DFT code's and VASP's sizes differed by over a quarter at 3 of 36 sites of Pd and 12 of 55 of Pt.", "At Hf, Pd1 and Pd2, a coarser mesh of k-points may change the gradient by up to a quarter, or by 0.04 × 10²¹ V/m² where it is small."]}, "run_times": {"this_property": ["Our DFT code, r²SCAN single point with electric field gradients (7 atoms, 3,468 k-points): 11 s on 16 vCPUs (AMD EPYC).", "Our DFT code, r²SCAN single point with electric field gradients (7 atoms, 1,690 k-points): 38 s on 4 vCPUs (Intel Xeon).", "Together these used 5.5 vCPU-minutes."]}}